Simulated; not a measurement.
{"formula": "RbK2MnCl6", "space_group": "P2_1/c", "property": "Bader charges", "method": {"name": "r²SCAN+U+rVV10 (U = 1.7 eV on Mn), with Bader's analysis of the density", "program": "our DFT code", "known_error": "In our tests on over 100 crystals, our DFT code's and VASP's mean charges of an element differed by 0.01 e in the median, and by about 0.3 e at most, in perchlorates, where our DFT code's match a calculation with all the electrons."}, "notes": ["Sites are numbered by element in the order of the structure's list, and are given only where an element's atoms differ by 0.05 e or more.", "A Bader charge is not an oxidation state: in a salt it's usually smaller, and in an alloy it also counts how the atoms share the space.", "Our own script averages the atoms' charges, and gives any maximum of the density on a bond between two like atoms of a non-metal or metalloid to those atoms.", "The remaining notes are on the crystal's structure and ground state.", "In our tests on five chlorides and bromides, the gap in r²SCAN with a U was up to 1.5 eV too narrow.", "r²SCAN+U+rVV10 can choose the wrong magnetic order, or give one to a crystal that really has none."], "caution": "The crystal's structure or ground state is in some doubt; see the notes after the results.", "structure": {"cell": {"a": 7.109, "b": 7.957, "c": 11.936, "beta": 122.35}, "sites": [["Rb", "2a", 0, 0, 0], ["K", "4e", 0.2052, 0.0799, 0.7422], ["Mn", "2d", 0.5, 0, 0.5], ["Cl", "4e", 0.1909, 0.1552, 0.4608], ["Cl", "4e", 0.256, 0.7317, 0.4077], ["Cl", "4e", 0.4241, 0.0686, 0.2913]], "relaxed_in": "r²SCAN+U+rVV10 (U = 1.7 eV on Mn)", "starting_structure": "a calculated one from the Alexandria database"}, "values": {"mean_charges_e": {"Rb": 0.86, "K": 0.87, "Mn": 1.63, "Cl": -0.7}, "charges_of_unlike_sites_e": {"Cl1": -0.67, "Cl2": -0.8, "Cl3": -0.65}, "mean_basin_volumes_Å3": {"Rb": 27.8, "K": 21.4, "Mn": 9.6, "Cl": 33.6}}, "ground_state": {"method": "r²SCAN+U+rVV10", "program": "our DFT code", "energy_above_hull_meV_per_atom": 53, "magnetic_order": "ferromagnetic", "kind_of_order_is_decided_in_this_method": false}, "notes_on_the_results": {"notes": ["The remaining notes are on the crystal's structure and ground state.", "The magnetic order is undecided, since the lowest states are too close to rank with confidence. The spins lie 7.1 Å or more apart and hardly couple, so they would be paramagnetic at all but the lowest temperatures.", "The gap depends on the order: in r²SCAN+U+rVV10 and on the same k-points, another state, with opposed spins and no net moment, has a gap that is 0.10 eV wider."]}, "run_times": {"this_property": ["Our DFT code, r²SCAN+U+rVV10 single point with Bader charges (20 atoms, 72 k-points, spin-polarised): 74 s on 16 vCPUs (Intel Xeon)."]}}